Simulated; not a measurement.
{"formula": "CaIrIn", "space_group": "P-62m", "property": "Mössbauer parameters", "of": {"nucleus": "193Ir"}, "method": {"name": "r²SCAN", "program": "dft", "known_error": "These runs use's own PAW data, which differ from the ground state's."}, "notes": ["Spin–orbit coupling is left out, which can move the gradients at and beside Ir and In. In our tests it moved some heavy elements' by next to nothing, and Bi's in Bi₂Se₃ by over half."], "caution": "Some of these results are doubtful; see the notes after them.", "structure": {"cell": {"a": 7.251, "c": 4.259}, "sites": [["Ca", "3f", 0.4135, 0, 0], ["Ir", "1a", 0, 0, 0], ["Ir", "2d", "1/3", "2/3", 0.5], ["In", "3g", 0.7471, 0, 0.5]], "relaxed_in": "r²SCAN", "starting_structure": "a calculated one from the Alexandria database"}, "values": {"sites": {"Ir1": {"isomer_shift_mm_per_s": 0.47, "quadrupole_splitting_mm_per_s": -0.09, "Vzz_1e21_V_per_m2": -0.59, "asymmetry": 0, "Vzz_axis": "along c"}, "Ir2": {"isomer_shift_mm_per_s": 1.26, "quadrupole_splitting_mm_per_s": 1.75, "Vzz_1e21_V_per_m2": 11.3, "asymmetry": 0, "Vzz_axis": "along c"}}, "mean_isomer_shift_mm_per_s": 1.0}, "ground_state": {"method": "r²SCAN", "program": "dft", "energy_above_hull_meV_per_atom": 64, "magnetic_order": "none"}, "notes_on_the_results": {"notes": ["The parameters are for atoms at rest. Velocities are for the γ ray of 73 keV. The splitting has the sign of eQVzz, for the ground level's tabulated quadrupole moment Q of +751 mb (Stone, IAEA, INDC(NDS)-0833, 2021). A site's number counts its element's sites in the structure's order.", "At Ir1, a coarser mesh of k-points changes the quadrupole splitting by 0.02 mm/s.", "By Löwdin's projections in the DFT code, Ir1's d orbitals hold 8.33 electrons, and dxy + dx²−y² − (dxz + dyz)/2 − dz² is +0.11, with z along the axis of Vzz; Ir2's d orbitals hold 8.37 electrons, and dxy + dx²−y² − (dxz + dyz)/2 − dz² is −0.17, with z along the axis of Vzz. These counts move charge from anions to cations, so they compare only between sites with like neighbours, and to about 0.03 electron. A positive imbalance makes Vzz more positive, but uneven p orbitals, which aren't counted, often outweigh it.", "The isomer shift is against Ir metal, from the density at the nucleus by a straight line that is fitted to the measured shifts of 7 sites. So few sites make the known error itself unsure, and five of them are complex ions, which we calculated in salts of our own choice.", "The remaining notes are on the crystal's structure and ground state.", "Another structure of this formula, one built by analogy with a form of CaRhIn, in space group Pnma, lies 24 meV per atom below the crystal."]}, "run_times": {"this_property": ["r²SCAN single point with electric field gradients (9 atoms, 2,736 k-points): 3.6 min on 4 vCPUs (Intel Xeon).", "r²SCAN single point with electric field gradients on a coarser k-mesh as a check (9 atoms, 1,215 k-points): 2.2 min on 4 vCPUs (Intel Xeon).", "r²SCAN single point (9 atoms, 588 k-points): 51 s on 4 vCPUs (Intel Xeon).", "Together these used 26 vCPU-minutes."]}}